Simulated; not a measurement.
{"series": "interstitial H in a stack of Si₃N₄ on GaN(1-100), by its depth at interface 2, GaN(1-100) under Si₃N₄", "what_changes": "its depth, and with it the local bonds and strain, and the potential of any built-in field, which in a glass is an accident of this small cell", "about": "These values are gathered from the members' own records, and the series may have further members that aren't given here. A pair of members is compared in the methods that have both. The methods disagree on it if two put it in opposite orders, each by more than any stated margin, and it's otherwise too close to tell if one is within that margin. Signs are counted likewise. A percentage is null where the mean size is within the margin. Agreement between methods doesn't show that they're right.", "quantities": [{"quantity": "the formation energy of charge 0, in eV, with atoms exchanged with their elements", "methods_and_checks": ["Plane-wave PAW DFT, with waves that fade out about a cutoff of 510 eV and end at 561, the one k-point (¼, ¼, ¼) and 0.01 eV of Gaussian smearing. The meta-GGA r²SCAN and the screened hybrid HSE06 each relaxed all the atoms, at a fixed lattice. Each cell is a periodic stack of 200 to 350 atoms or so, and a charge's images are corrected for in a model of layered dielectrics. Each charge has the lowest form that a search found near that site with the charge kept at the defect. Where a level lies outside the stack's gap, one of its charges is only metastable, and may lie several eV over a form that gives its carrier to the bands. A layer's band edges are calculated apart, in the same functional on a k-mesh, and lined up by the potential at its inner atoms. They are the bulk material's, and lack a thin layer's confinement, though a monolayer's are those of the lone sheet. A crystal's have r²SCAN's shift from spin–orbit coupling, which nothing else has, and a glass's lie in the tails of its bands. Against 10 measured levels of dangling bonds at Si and SiC under SiO₂, HSE06 was 0.58 eV off on average (28% of the gap). That failed our check, as it did no better between like cases than predicting no change. On Si its +1/0 levels were on average 0.31 eV too low (28%), and its 0/−1 levels 0.13 eV too high (12%). On SiC those of a C adatom over a second-layer C, which may not be the measured centre, were 2.01 eV too high (62%). On the hollow site, which was tried afterwards, its +1/0 level was 0.43 eV too low (13%), and its 0/−1 level 0.92 eV too high (28%). Against 46 measured levels of main-group defects in bulk crystals, placed in the middle of such stacks' channels, HSE06 gave a value for 43, and was 0.13 eV off on average (7% of the gap). That missed our marks, but beat predicting no change between like cases. Against 24 measured levels of transition metals placed likewise, HSE06 was 0.18 eV off on average (13% of the gap). That passed our check. Against 9 measured levels in insulators, which are less surely assigned, HSE06 gave a value for 7, and was 0.54 eV off on average (8% of the insulator's calculated gap), mostly too low. That missed our marks, but beat predicting no change between like cases. Against 36 measured valence offsets at insulators, HSE06 was 0.73 eV off on average (36% of their size), mostly too low. That missed our marks, but beat predicting no change between like cases. HSE06's isotropic hyperfine couplings were a median of 22% from 9 measured ones. That missed our marks, but beat predicting no change between like cases."], "members": [{"member": "4.6 Å into the amorphous Si₃N₄ from interface 2, GaN(1-100) under Si₃N₄ (started beside N247)", "HSE06": 2.78, "HISS": 2.91, "r²SCAN": 2.64}, {"member": "3.4 Å into the amorphous Si₃N₄ from interface 2, GaN(1-100) under Si₃N₄ (started beside N270)", "note": "In charge 0 and −1 the atoms ended in different forms in HSE06 and r²SCAN, so part of their difference is one of structure. In HSE06's charge 0 the H is no atom or hydride, but still a proton on an anion, and each electron beyond charge +1 lies on the stack's own atoms beside it. In a cell of twice the area, charge +1 relaxed to other bonds, which is part of its change there.", "HSE06": 1.3, "HISS": 1.23, "r²SCAN": 2.31}, {"member": "1.3 Å into the amorphous Si₃N₄ from interface 2, GaN(1-100) under Si₃N₄ (started beside N254)", "note": "In HSE06's charge 0 the H is no atom or hydride, but still a proton on an anion, and each electron beyond charge +1 lies on the stack's own atoms beside it.", "HSE06": 1.82, "HISS": 1.98}, {"member": "0.8 Å into the amorphous Si₃N₄ from interface 2, GaN(1-100) under Si₃N₄ (started beside N263)", "HSE06": 2.43, "HISS": 2.34, "r²SCAN": 2.28}, {"member": "0.0 Å into the GaN from interface 2, GaN(1-100) under Si₃N₄ (started beside N7)", "note": "In HSE06's charge 0 one of the stack's own H atoms has left its bond (Ga3–H163), which makes another defect. Its energy and levels include that reaction. In HSE06's charge 0 the H is no atom or hydride, but still a proton on an anion, and each electron beyond charge +1 lies on the stack's own atoms beside it.", "HSE06": 1.41, "HISS": 1.33, "r²SCAN": 1.43}, {"member": "2.2 Å into the GaN from interface 2, GaN(1-100) under Si₃N₄ (started beside N36)", "note": "In HSE06's charge +1 and 0 the defect's rebonding has left Si200 short of a bond, about 4 Å away and 1.4 Å into the amorphous Si₃N₄ from interface 2, GaN(1-100) under Si₃N₄. A carrier on such an atom counts as staying at the defect, but the place given and the model of the images don't follow it there. In HSE06's charge 0 one of the stack's own H atoms has left its bond (Ga3–H163), which makes another defect. Its energy and levels include that reaction. In HSE06's charge 0 the H is no atom or hydride, but still a proton on an anion, and each electron beyond charge +1 lies on the stack's own atoms beside it.", "HSE06": 1.99, "HISS": 1.94, "r²SCAN": 1.99}, {"member": "5.8 Å into the GaN from interface 2, GaN(1-100) under Si₃N₄ (started beside N68)", "note": "In HSE06's charge 0 the H is no atom or hydride, but still a proton on an anion, and each electron beyond charge +1 lies on the stack's own atoms beside it.", "HSE06": 2.91, "HISS": 2.96, "r²SCAN": 2.84}], "agreement": {"margin": 0.05, "all methods": {"on_each_member's_sign": {"agree": 7, "disagree": 0}, "on_each_pair's_order": {"agree": 16, "disagree": 2, "too_close_to_tell": 3}}, "HISS against HSE06": {"on_each_member's_sign": {"agree": 7, "disagree": 0}, "on_each_pair's_order": {"agree": 19, "disagree": 0, "too_close_to_tell": 2}, "mean_difference": 0.00714, "mean_absolute_difference_as_percent_of_the_mean_size": 4.3, "mean_absolute_difference_in_changes_between_members_as_percent_of_their_mean_size": 15.8}, "r²SCAN against HSE06": {"on_each_member's_sign": {"agree": 6, "disagree": 0}, "on_each_pair's_order": {"agree": 12, "disagree": 2, "too_close_to_tell": 1}, "mean_difference": 0.112, "mean_absolute_difference_as_percent_of_the_mean_size": 10.8, "mean_absolute_difference_in_changes_between_members_as_percent_of_their_mean_size": 50.4}}}, {"quantity": "the level 0/−1, in eV over the valence edge of GaN", "methods_and_checks": ["Plane-wave PAW DFT, with waves that fade out about a cutoff of 510 eV and end at 561, the one k-point (¼, ¼, ¼) and 0.01 eV of Gaussian smearing. The meta-GGA r²SCAN and the screened hybrid HSE06 each relaxed all the atoms, at a fixed lattice. Each cell is a periodic stack of 200 to 350 atoms or so, and a charge's images are corrected for in a model of layered dielectrics. Each charge has the lowest form that a search found near that site with the charge kept at the defect. Where a level lies outside the stack's gap, one of its charges is only metastable, and may lie several eV over a form that gives its carrier to the bands. A layer's band edges are calculated apart, in the same functional on a k-mesh, and lined up by the potential at its inner atoms. They are the bulk material's, and lack a thin layer's confinement, though a monolayer's are those of the lone sheet. A crystal's have r²SCAN's shift from spin–orbit coupling, which nothing else has, and a glass's lie in the tails of its bands. Against 10 measured levels of dangling bonds at Si and SiC under SiO₂, HSE06 was 0.58 eV off on average (28% of the gap). That failed our check, as it did no better between like cases than predicting no change. On Si its +1/0 levels were on average 0.31 eV too low (28%), and its 0/−1 levels 0.13 eV too high (12%). On SiC those of a C adatom over a second-layer C, which may not be the measured centre, were 2.01 eV too high (62%). On the hollow site, which was tried afterwards, its +1/0 level was 0.43 eV too low (13%), and its 0/−1 level 0.92 eV too high (28%). Against 46 measured levels of main-group defects in bulk crystals, placed in the middle of such stacks' channels, HSE06 gave a value for 43, and was 0.13 eV off on average (7% of the gap). That missed our marks, but beat predicting no change between like cases. Against 24 measured levels of transition metals placed likewise, HSE06 was 0.18 eV off on average (13% of the gap). That passed our check. Against 9 measured levels in insulators, which are less surely assigned, HSE06 gave a value for 7, and was 0.54 eV off on average (8% of the insulator's calculated gap), mostly too low. That missed our marks, but beat predicting no change between like cases. Against 36 measured valence offsets at insulators, HSE06 was 0.73 eV off on average (36% of their size), mostly too low. That missed our marks, but beat predicting no change between like cases. HSE06's isotropic hyperfine couplings were a median of 22% from 9 measured ones. That missed our marks, but beat predicting no change between like cases."], "members": [{"member": "in charge 0, 4.6 Å into the amorphous Si₃N₄ from interface 2, GaN(1-100) under Si₃N₄; in charge −1, 4.5 Å into the amorphous Si₃N₄ from interface 2, GaN(1-100) under Si₃N₄ (started beside N247)", "note": "In HSE06 these two charges are never the lowest together.", "HSE06": 1.6, "HISS": 1.92, "TASK": 1.06, "r²SCAN": 1.09}, {"member": "in charge 0, 3.4 Å into the amorphous Si₃N₄ from interface 2, GaN(1-100) under Si₃N₄; in charge −1, 3.1 Å into the amorphous Si₃N₄ from interface 2, GaN(1-100) under Si₃N₄ (started beside N270)", "note": "In HSE06 these two charges are never the lowest together. In charge 0 and −1 the atoms ended in different forms in HSE06 and r²SCAN, so part of their difference is one of structure. In HSE06's charge 0 the H is no atom or hydride, but still a proton on an anion, and each electron beyond charge +1 lies on the stack's own atoms beside it. In a cell of twice the area, charge +1 relaxed to other bonds, which is part of its change there.", "HSE06": 2.76, "HISS": 3.14, "TASK": 2.22, "r²SCAN": 1.19}, {"member": "in charge 0, 1.3 Å into the amorphous Si₃N₄ from interface 2, GaN(1-100) under Si₃N₄; in charge −1, 1.3 Å into the amorphous Si₃N₄ from interface 2, GaN(1-100) under Si₃N₄ (started beside N254)", "note": "In HSE06 these two charges are never the lowest together. In HSE06's charge 0 the H is no atom or hydride, but still a proton on an anion, and each electron beyond charge +1 lies on the stack's own atoms beside it.", "HSE06": 2.43, "HISS": 2.8, "TASK": 1.78}, {"member": "in charge 0, 0.8 Å into the amorphous Si₃N₄ from interface 2, GaN(1-100) under Si₃N₄; in charge −1, 0.7 Å into the amorphous Si₃N₄ from interface 2, GaN(1-100) under Si₃N₄ (started beside N263)", "note": "In HSE06 these two charges are never the lowest together.", "HSE06": 1.71, "HISS": 2.27, "TASK": 1.04, "r²SCAN": 1.22}, {"member": "in charge 0, 0.0 Å into the GaN from interface 2, GaN(1-100) under Si₃N₄; in charge −1, 1.3 Å into the amorphous Si₃N₄ from interface 2, GaN(1-100) under Si₃N₄ (started beside N7)", "note": "In HSE06 these two charges are never the lowest together. In HSE06's charge 0 one of the stack's own H atoms has left its bond (Ga3–H163), which makes another defect. Its energy and levels include that reaction. In HSE06's charge 0 the H is no atom or hydride, but still a proton on an anion, and each electron beyond charge +1 lies on the stack's own atoms beside it.", "HSE06": 2.85, "HISS": 3.45, "TASK": 2.2, "r²SCAN": 2.21}, {"member": "in charge 0, 2.2 Å into the GaN from interface 2, GaN(1-100) under Si₃N₄; in charge −1, 2.4 Å into the GaN from interface 2, GaN(1-100) under Si₃N₄ (started beside N36)", "note": "In HSE06 these two charges are never the lowest together. In HSE06's charge +1 and 0 the defect's rebonding has left Si200 short of a bond, about 4 Å away and 1.4 Å into the amorphous Si₃N₄ from interface 2, GaN(1-100) under Si₃N₄. A carrier on such an atom counts as staying at the defect, but the place given and the model of the images don't follow it there. In HSE06's charge 0 one of the stack's own H atoms has left its bond (Ga3–H163), which makes another defect. Its energy and levels include that reaction. In HSE06's charge 0 the H is no atom or hydride, but still a proton on an anion, and each electron beyond charge +1 lies on the stack's own atoms beside it.", "HSE06": 2.76, "HISS": 3.31, "TASK": 2.17, "r²SCAN": 2.15}, {"member": "in charge 0, 5.8 Å into the GaN from interface 2, GaN(1-100) under Si₃N₄; in charge −1, 5.3 Å into the GaN from interface 2, GaN(1-100) under Si₃N₄ (started beside N68)", "note": "In HSE06 these two charges are never the lowest together. In HSE06's charge 0 the H is no atom or hydride, but still a proton on an anion, and each electron beyond charge +1 lies on the stack's own atoms beside it.", "HSE06": 2.07, "HISS": 2.52, "TASK": 1.42, "r²SCAN": 1.51}], "agreement": {"margin": 0.05, "HISS against HSE06": {"on_each_member's_sign": {"agree": 7, "disagree": 0}, "on_each_pair's_order": {"agree": 20, "disagree": 0, "too_close_to_tell": 1}, "mean_difference": 0.461, "mean_absolute_difference_as_percent_of_the_mean_size": 20.0, "mean_absolute_difference_in_changes_between_members_as_percent_of_their_mean_size": 21.3}, "TASK against HSE06": {"on_each_member's_sign": {"agree": 7, "disagree": 0}, "on_each_pair's_order": {"agree": 17, "disagree": 0, "too_close_to_tell": 4}, "mean_difference": -0.613, "mean_absolute_difference_as_percent_of_the_mean_size": 26.5, "mean_absolute_difference_in_changes_between_members_as_percent_of_their_mean_size": 10.2}, "r²SCAN against HSE06": {"on_each_member's_sign": {"agree": 6, "disagree": 0}, "on_each_pair's_order": {"agree": 12, "disagree": 1, "too_close_to_tell": 2}, "mean_difference": -0.73, "mean_absolute_difference_as_percent_of_the_mean_size": 31.9, "mean_absolute_difference_in_changes_between_members_as_percent_of_their_mean_size": 57.9}}}, {"quantity": "the formation energy of charge −1, in eV, with atoms exchanged with their elements and the Fermi level at the valence edge of GaN", "methods_and_checks": ["Plane-wave PAW DFT, with waves that fade out about a cutoff of 510 eV and end at 561, the one k-point (¼, ¼, ¼) and 0.01 eV of Gaussian smearing. The meta-GGA r²SCAN and the screened hybrid HSE06 each relaxed all the atoms, at a fixed lattice. Each cell is a periodic stack of 200 to 350 atoms or so, and a charge's images are corrected for in a model of layered dielectrics. Each charge has the lowest form that a search found near that site with the charge kept at the defect. Where a level lies outside the stack's gap, one of its charges is only metastable, and may lie several eV over a form that gives its carrier to the bands. A layer's band edges are calculated apart, in the same functional on a k-mesh, and lined up by the potential at its inner atoms. They are the bulk material's, and lack a thin layer's confinement, though a monolayer's are those of the lone sheet. A crystal's have r²SCAN's shift from spin–orbit coupling, which nothing else has, and a glass's lie in the tails of its bands. Against 10 measured levels of dangling bonds at Si and SiC under SiO₂, HSE06 was 0.58 eV off on average (28% of the gap). That failed our check, as it did no better between like cases than predicting no change. On Si its +1/0 levels were on average 0.31 eV too low (28%), and its 0/−1 levels 0.13 eV too high (12%). On SiC those of a C adatom over a second-layer C, which may not be the measured centre, were 2.01 eV too high (62%). On the hollow site, which was tried afterwards, its +1/0 level was 0.43 eV too low (13%), and its 0/−1 level 0.92 eV too high (28%). Against 46 measured levels of main-group defects in bulk crystals, placed in the middle of such stacks' channels, HSE06 gave a value for 43, and was 0.13 eV off on average (7% of the gap). That missed our marks, but beat predicting no change between like cases. Against 24 measured levels of transition metals placed likewise, HSE06 was 0.18 eV off on average (13% of the gap). That passed our check. Against 9 measured levels in insulators, which are less surely assigned, HSE06 gave a value for 7, and was 0.54 eV off on average (8% of the insulator's calculated gap), mostly too low. That missed our marks, but beat predicting no change between like cases. Against 36 measured valence offsets at insulators, HSE06 was 0.73 eV off on average (36% of their size), mostly too low. That missed our marks, but beat predicting no change between like cases. HSE06's isotropic hyperfine couplings were a median of 22% from 9 measured ones. That missed our marks, but beat predicting no change between like cases."], "members": [{"member": "4.5 Å into the amorphous Si₃N₄ from interface 2, GaN(1-100) under Si₃N₄ (started beside N247)", "HSE06": 4.38, "HISS": 4.83, "r²SCAN": 3.74}, {"member": "3.1 Å into the amorphous Si₃N₄ from interface 2, GaN(1-100) under Si₃N₄ (started beside N270)", "note": "In charge 0 and −1 the atoms ended in different forms in HSE06 and r²SCAN, so part of their difference is one of structure. In HSE06's charge 0 the H is no atom or hydride, but still a proton on an anion, and each electron beyond charge +1 lies on the stack's own atoms beside it. In a cell of twice the area, charge +1 relaxed to other bonds, which is part of its change there.", "HSE06": 4.06, "HISS": 4.37, "r²SCAN": 3.5}, {"member": "1.3 Å into the amorphous Si₃N₄ from interface 2, GaN(1-100) under Si₃N₄ (started beside N7)", "note": "In HSE06's charge 0 one of the stack's own H atoms has left its bond (Ga3–H163), which makes another defect. Its energy and levels include that reaction. In HSE06's charge 0 the H is no atom or hydride, but still a proton on an anion, and each electron beyond charge +1 lies on the stack's own atoms beside it.", "HSE06": 4.26, "HISS": 4.78, "r²SCAN": 3.64}, {"member": "1.3 Å into the amorphous Si₃N₄ from interface 2, GaN(1-100) under Si₃N₄ (started beside N254)", "note": "In HSE06's charge 0 the H is no atom or hydride, but still a proton on an anion, and each electron beyond charge +1 lies on the stack's own atoms beside it.", "HSE06": 4.26, "HISS": 4.78, "r²SCAN": 3.64}, {"member": "0.7 Å into the amorphous Si₃N₄ from interface 2, GaN(1-100) under Si₃N₄ (started beside N263)", "HSE06": 4.13, "HISS": 4.61, "r²SCAN": 3.5}, {"member": "2.4 Å into the GaN from interface 2, GaN(1-100) under Si₃N₄ (started beside N36)", "note": "In HSE06's charge +1 and 0 the defect's rebonding has left Si200 short of a bond, about 4 Å away and 1.4 Å into the amorphous Si₃N₄ from interface 2, GaN(1-100) under Si₃N₄. A carrier on such an atom counts as staying at the defect, but the place given and the model of the images don't follow it there. In HSE06's charge 0 one of the stack's own H atoms has left its bond (Ga3–H163), which makes another defect. Its energy and levels include that reaction. In HSE06's charge 0 the H is no atom or hydride, but still a proton on an anion, and each electron beyond charge +1 lies on the stack's own atoms beside it.", "HSE06": 4.75, "HISS": 5.25, "r²SCAN": 4.14}, {"member": "5.3 Å into the GaN from interface 2, GaN(1-100) under Si₃N₄ (started beside N68)", "note": "In HSE06's charge 0 the H is no atom or hydride, but still a proton on an anion, and each electron beyond charge +1 lies on the stack's own atoms beside it.", "HSE06": 4.97, "HISS": 5.49, "r²SCAN": 4.35}], "agreement": {"margin": 0.05, "all methods": {"on_each_member's_sign": {"agree": 7, "disagree": 0}, "on_each_pair's_order": {"agree": 17, "disagree": 0, "too_close_to_tell": 4}}, "HISS against HSE06": {"on_each_member's_sign": {"agree": 7, "disagree": 0}, "on_each_pair's_order": {"agree": 18, "disagree": 0, "too_close_to_tell": 3}, "mean_difference": 0.471, "mean_absolute_difference_as_percent_of_the_mean_size": 10.7, "mean_absolute_difference_in_changes_between_members_as_percent_of_their_mean_size": 19.8}, "r²SCAN against HSE06": {"on_each_member's_sign": {"agree": 7, "disagree": 0}, "on_each_pair's_order": {"agree": 19, "disagree": 0, "too_close_to_tell": 2}, "mean_difference": -0.614, "mean_absolute_difference_as_percent_of_the_mean_size": 14.0, "mean_absolute_difference_in_changes_between_members_as_percent_of_their_mean_size": 6.8}}}, {"quantity": "the level +1/0, in eV over the valence edge of GaN", "methods_and_checks": ["Plane-wave PAW DFT, with waves that fade out about a cutoff of 510 eV and end at 561, the one k-point (¼, ¼, ¼) and 0.01 eV of Gaussian smearing. The meta-GGA r²SCAN and the screened hybrid HSE06 each relaxed all the atoms, at a fixed lattice. Each cell is a periodic stack of 200 to 350 atoms or so, and a charge's images are corrected for in a model of layered dielectrics. Each charge has the lowest form that a search found near that site with the charge kept at the defect. Where a level lies outside the stack's gap, one of its charges is only metastable, and may lie several eV over a form that gives its carrier to the bands. A layer's band edges are calculated apart, in the same functional on a k-mesh, and lined up by the potential at its inner atoms. They are the bulk material's, and lack a thin layer's confinement, though a monolayer's are those of the lone sheet. A crystal's have r²SCAN's shift from spin–orbit coupling, which nothing else has, and a glass's lie in the tails of its bands. Against 10 measured levels of dangling bonds at Si and SiC under SiO₂, HSE06 was 0.58 eV off on average (28% of the gap). That failed our check, as it did no better between like cases than predicting no change. On Si its +1/0 levels were on average 0.31 eV too low (28%), and its 0/−1 levels 0.13 eV too high (12%). On SiC those of a C adatom over a second-layer C, which may not be the measured centre, were 2.01 eV too high (62%). On the hollow site, which was tried afterwards, its +1/0 level was 0.43 eV too low (13%), and its 0/−1 level 0.92 eV too high (28%). Against 46 measured levels of main-group defects in bulk crystals, placed in the middle of such stacks' channels, HSE06 gave a value for 43, and was 0.13 eV off on average (7% of the gap). That missed our marks, but beat predicting no change between like cases. Against 24 measured levels of transition metals placed likewise, HSE06 was 0.18 eV off on average (13% of the gap). That passed our check. Against 9 measured levels in insulators, which are less surely assigned, HSE06 gave a value for 7, and was 0.54 eV off on average (8% of the insulator's calculated gap), mostly too low. That missed our marks, but beat predicting no change between like cases. Against 36 measured valence offsets at insulators, HSE06 was 0.73 eV off on average (36% of their size), mostly too low. That missed our marks, but beat predicting no change between like cases. HSE06's isotropic hyperfine couplings were a median of 22% from 9 measured ones. That missed our marks, but beat predicting no change between like cases."], "members": [{"member": "in charge +1, 3.8 Å into the amorphous Si₃N₄ from interface 2, GaN(1-100) under Si₃N₄; in charge 0, 4.6 Å into the amorphous Si₃N₄ from interface 2, GaN(1-100) under Si₃N₄ (started beside N247)", "note": "In HSE06 these two charges are never the lowest together.", "HSE06": 6.1, "HISS": 6.67, "TASK": 5.68, "r²SCAN": 5.31}, {"member": "in charge +1, 2.8 Å into the amorphous Si₃N₄ from interface 2, GaN(1-100) under Si₃N₄; in charge 0, 3.4 Å into the amorphous Si₃N₄ from interface 2, GaN(1-100) under Si₃N₄ (started beside N270)", "note": "In HSE06 these two charges are never the lowest together. In charge 0 and −1 the atoms ended in different forms in HSE06 and r²SCAN, so part of their difference is one of structure. In HSE06's charge 0 the H is no atom or hydride, but still a proton on an anion, and each electron beyond charge +1 lies on the stack's own atoms beside it. In a cell of twice the area, charge +1 relaxed to other bonds, which is part of its change there.", "HSE06": 4.6, "HISS": 4.94, "TASK": 4.34, "r²SCAN": 4.96}, {"member": "in charge +1, 2.8 Å into the amorphous Si₃N₄ from interface 2, GaN(1-100) under Si₃N₄; in charge 0, 1.3 Å into the amorphous Si₃N₄ from interface 2, GaN(1-100) under Si₃N₄ (started beside N254)", "note": "In HSE06 these two charges are never the lowest together. In HSE06's charge 0 the H is no atom or hydride, but still a proton on an anion, and each electron beyond charge +1 lies on the stack's own atoms beside it.", "HSE06": 5.12, "HISS": 5.68, "TASK": 4.83}, {"member": "in charge +1, 0.8 Å into the amorphous Si₃N₄ from interface 2, GaN(1-100) under Si₃N₄; in charge 0, 0.8 Å into the amorphous Si₃N₄ from interface 2, GaN(1-100) under Si₃N₄ (started beside N263)", "note": "In HSE06 these two charges are never the lowest together.", "HSE06": 5.13, "HISS": 5.45, "TASK": 4.85, "r²SCAN": 4.33}, {"member": "in charge +1, 1.2 Å into the amorphous Si₃N₄ from interface 2, GaN(1-100) under Si₃N₄; in charge 0, 0.0 Å into the GaN from interface 2, GaN(1-100) under Si₃N₄ (started beside N7)", "note": "In HSE06 these two charges are never the lowest together. In HSE06's charge 0 one of the stack's own H atoms has left its bond (Ga3–H163), which makes another defect. Its energy and levels include that reaction. In HSE06's charge 0 the H is no atom or hydride, but still a proton on an anion, and each electron beyond charge +1 lies on the stack's own atoms beside it.", "HSE06": 4.1, "HISS": 4.47, "TASK": 3.87, "r²SCAN": 3.5}, {"member": "in charge +1, 2.2 Å into the GaN from interface 2, GaN(1-100) under Si₃N₄; in charge 0, 2.2 Å into the GaN from interface 2, GaN(1-100) under Si₃N₄ (started beside N36)", "note": "In HSE06 these two charges are never the lowest together. In HSE06's charge +1 and 0 the defect's rebonding has left Si200 short of a bond, about 4 Å away and 1.4 Å into the amorphous Si₃N₄ from interface 2, GaN(1-100) under Si₃N₄. A carrier on such an atom counts as staying at the defect, but the place given and the model of the images don't follow it there. In HSE06's charge 0 one of the stack's own H atoms has left its bond (Ga3–H163), which makes another defect. Its energy and levels include that reaction. In HSE06's charge 0 the H is no atom or hydride, but still a proton on an anion, and each electron beyond charge +1 lies on the stack's own atoms beside it.", "HSE06": 3.23, "HISS": 3.69, "TASK": 2.92, "r²SCAN": 2.63}, {"member": "in charge +1, 6.4 Å into the GaN from interface 2, GaN(1-100) under Si₃N₄; in charge 0, 5.8 Å into the GaN from interface 2, GaN(1-100) under Si₃N₄ (started beside N68)", "note": "In HSE06 these two charges are never the lowest together. In HSE06's charge 0 the H is no atom or hydride, but still a proton on an anion, and each electron beyond charge +1 lies on the stack's own atoms beside it.", "HSE06": 3.52, "HISS": 4.0, "TASK": 3.29, "r²SCAN": 2.85}], "agreement": {"margin": 0.05, "HISS against HSE06": {"on_each_member's_sign": {"agree": 7, "disagree": 0}, "on_each_pair's_order": {"agree": 20, "disagree": 0, "too_close_to_tell": 1}, "mean_difference": 0.443, "mean_absolute_difference_as_percent_of_the_mean_size": 9.7, "mean_absolute_difference_in_changes_between_members_as_percent_of_their_mean_size": 10.1}, "TASK against HSE06": {"on_each_member's_sign": {"agree": 7, "disagree": 0}, "on_each_pair's_order": {"agree": 20, "disagree": 0, "too_close_to_tell": 1}, "mean_difference": -0.289, "mean_absolute_difference_as_percent_of_the_mean_size": 6.4, "mean_absolute_difference_in_changes_between_members_as_percent_of_their_mean_size": 5.9}, "r²SCAN against HSE06": {"on_each_member's_sign": {"agree": 6, "disagree": 0}, "on_each_pair's_order": {"agree": 14, "disagree": 1}, "mean_difference": -0.517, "mean_absolute_difference_as_percent_of_the_mean_size": 14.3, "mean_absolute_difference_in_changes_between_members_as_percent_of_their_mean_size": 32.7}}}, {"quantity": "the level +1/−1, in eV over the valence edge of GaN", "methods_and_checks": ["Plane-wave PAW DFT, with waves that fade out about a cutoff of 510 eV and end at 561, the one k-point (¼, ¼, ¼) and 0.01 eV of Gaussian smearing. The meta-GGA r²SCAN and the screened hybrid HSE06 each relaxed all the atoms, at a fixed lattice. Each cell is a periodic stack of 200 to 350 atoms or so, and a charge's images are corrected for in a model of layered dielectrics. Each charge has the lowest form that a search found near that site with the charge kept at the defect. Where a level lies outside the stack's gap, one of its charges is only metastable, and may lie several eV over a form that gives its carrier to the bands. A layer's band edges are calculated apart, in the same functional on a k-mesh, and lined up by the potential at its inner atoms. They are the bulk material's, and lack a thin layer's confinement, though a monolayer's are those of the lone sheet. A crystal's have r²SCAN's shift from spin–orbit coupling, which nothing else has, and a glass's lie in the tails of its bands. Against 10 measured levels of dangling bonds at Si and SiC under SiO₂, HSE06 was 0.58 eV off on average (28% of the gap). That failed our check, as it did no better between like cases than predicting no change. On Si its +1/0 levels were on average 0.31 eV too low (28%), and its 0/−1 levels 0.13 eV too high (12%). On SiC those of a C adatom over a second-layer C, which may not be the measured centre, were 2.01 eV too high (62%). On the hollow site, which was tried afterwards, its +1/0 level was 0.43 eV too low (13%), and its 0/−1 level 0.92 eV too high (28%). Against 46 measured levels of main-group defects in bulk crystals, placed in the middle of such stacks' channels, HSE06 gave a value for 43, and was 0.13 eV off on average (7% of the gap). That missed our marks, but beat predicting no change between like cases. Against 24 measured levels of transition metals placed likewise, HSE06 was 0.18 eV off on average (13% of the gap). That passed our check. Against 9 measured levels in insulators, which are less surely assigned, HSE06 gave a value for 7, and was 0.54 eV off on average (8% of the insulator's calculated gap), mostly too low. That missed our marks, but beat predicting no change between like cases. Against 36 measured valence offsets at insulators, HSE06 was 0.73 eV off on average (36% of their size), mostly too low. That missed our marks, but beat predicting no change between like cases. HSE06's isotropic hyperfine couplings were a median of 22% from 9 measured ones. That missed our marks, but beat predicting no change between like cases."], "members": [{"member": "in charge +1, 3.8 Å into the amorphous Si₃N₄ from interface 2, GaN(1-100) under Si₃N₄; in charge −1, 4.5 Å into the amorphous Si₃N₄ from interface 2, GaN(1-100) under Si₃N₄ (started beside N247)", "HSE06": 3.85, "HISS": 4.3, "TASK": 3.37, "r²SCAN": 3.2}, {"member": "in charge +1, 2.8 Å into the amorphous Si₃N₄ from interface 2, GaN(1-100) under Si₃N₄; in charge −1, 3.1 Å into the amorphous Si₃N₄ from interface 2, GaN(1-100) under Si₃N₄ (started beside N270)", "note": "In charge 0 and −1 the atoms ended in different forms in HSE06 and r²SCAN, so part of their difference is one of structure. In HSE06's charge 0 the H is no atom or hydride, but still a proton on an anion, and each electron beyond charge +1 lies on the stack's own atoms beside it. In a cell of twice the area, charge +1 relaxed to other bonds, which is part of its change there.", "HSE06": 3.68, "HISS": 4.04, "TASK": 3.28, "r²SCAN": 3.08}, {"member": "in charge +1, 2.8 Å into the amorphous Si₃N₄ from interface 2, GaN(1-100) under Si₃N₄; in charge −1, 1.3 Å into the amorphous Si₃N₄ from interface 2, GaN(1-100) under Si₃N₄ (started beside N254)", "note": "In HSE06's charge 0 the H is no atom or hydride, but still a proton on an anion, and each electron beyond charge +1 lies on the stack's own atoms beside it.", "HSE06": 3.78, "HISS": 4.24, "TASK": 3.3, "r²SCAN": 3.15}, {"member": "in charge +1, 1.2 Å into the amorphous Si₃N₄ from interface 2, GaN(1-100) under Si₃N₄; in charge −1, 1.3 Å into the amorphous Si₃N₄ from interface 2, GaN(1-100) under Si₃N₄ (started beside N7)", "note": "In HSE06's charge 0 one of the stack's own H atoms has left its bond (Ga3–H163), which makes another defect. Its energy and levels include that reaction. In HSE06's charge 0 the H is no atom or hydride, but still a proton on an anion, and each electron beyond charge +1 lies on the stack's own atoms beside it.", "HSE06": 3.48, "HISS": 3.96, "TASK": 3.04, "r²SCAN": 2.86}, {"member": "in charge +1, 0.8 Å into the amorphous Si₃N₄ from interface 2, GaN(1-100) under Si₃N₄; in charge −1, 0.7 Å into the amorphous Si₃N₄ from interface 2, GaN(1-100) under Si₃N₄ (started beside N263)", "HSE06": 3.42, "HISS": 3.86, "TASK": 2.94, "r²SCAN": 2.78}, {"member": "in charge +1, 2.2 Å into the GaN from interface 2, GaN(1-100) under Si₃N₄; in charge −1, 2.4 Å into the GaN from interface 2, GaN(1-100) under Si₃N₄ (started beside N36)", "note": "In HSE06's charge +1 and 0 the defect's rebonding has left Si200 short of a bond, about 4 Å away and 1.4 Å into the amorphous Si₃N₄ from interface 2, GaN(1-100) under Si₃N₄. A carrier on such an atom counts as staying at the defect, but the place given and the model of the images don't follow it there. In HSE06's charge 0 one of the stack's own H atoms has left its bond (Ga3–H163), which makes another defect. Its energy and levels include that reaction. In HSE06's charge 0 the H is no atom or hydride, but still a proton on an anion, and each electron beyond charge +1 lies on the stack's own atoms beside it.", "HSE06": 3.0, "HISS": 3.5, "TASK": 2.54, "r²SCAN": 2.39}, {"member": "in charge +1, 6.4 Å into the GaN from interface 2, GaN(1-100) under Si₃N₄; in charge −1, 5.3 Å into the GaN from interface 2, GaN(1-100) under Si₃N₄ (started beside N68)", "note": "In HSE06's charge 0 the H is no atom or hydride, but still a proton on an anion, and each electron beyond charge +1 lies on the stack's own atoms beside it.", "HSE06": 2.79, "HISS": 3.26, "TASK": 2.36, "r²SCAN": 2.18}], "agreement": {"margin": 0.05, "HISS against HSE06": {"on_each_member's_sign": {"agree": 7, "disagree": 0}, "on_each_pair's_order": {"agree": 21, "disagree": 0}, "mean_difference": 0.451, "mean_absolute_difference_as_percent_of_the_mean_size": 13.2, "mean_absolute_difference_in_changes_between_members_as_percent_of_their_mean_size": 10.4}, "TASK against HSE06": {"on_each_member's_sign": {"agree": 7, "disagree": 0}, "on_each_pair's_order": {"agree": 20, "disagree": 0, "too_close_to_tell": 1}, "mean_difference": -0.453, "mean_absolute_difference_as_percent_of_the_mean_size": 13.2, "mean_absolute_difference_in_changes_between_members_as_percent_of_their_mean_size": 7.6}, "r²SCAN against HSE06": {"on_each_member's_sign": {"agree": 7, "disagree": 0}, "on_each_pair's_order": {"agree": 20, "disagree": 0, "too_close_to_tell": 1}, "mean_difference": -0.623, "mean_absolute_difference_as_percent_of_the_mean_size": 18.2, "mean_absolute_difference_in_changes_between_members_as_percent_of_their_mean_size": 4.6}}}, {"quantity": "the formation energy of charge +1, in eV, with atoms exchanged with their elements and the Fermi level at the valence edge of GaN", "methods_and_checks": ["Plane-wave PAW DFT, with waves that fade out about a cutoff of 510 eV and end at 561, the one k-point (¼, ¼, ¼) and 0.01 eV of Gaussian smearing. The meta-GGA r²SCAN and the screened hybrid HSE06 each relaxed all the atoms, at a fixed lattice. Each cell is a periodic stack of 200 to 350 atoms or so, and a charge's images are corrected for in a model of layered dielectrics. Each charge has the lowest form that a search found near that site with the charge kept at the defect. Where a level lies outside the stack's gap, one of its charges is only metastable, and may lie several eV over a form that gives its carrier to the bands. A layer's band edges are calculated apart, in the same functional on a k-mesh, and lined up by the potential at its inner atoms. They are the bulk material's, and lack a thin layer's confinement, though a monolayer's are those of the lone sheet. A crystal's have r²SCAN's shift from spin–orbit coupling, which nothing else has, and a glass's lie in the tails of its bands. Against 10 measured levels of dangling bonds at Si and SiC under SiO₂, HSE06 was 0.58 eV off on average (28% of the gap). That failed our check, as it did no better between like cases than predicting no change. On Si its +1/0 levels were on average 0.31 eV too low (28%), and its 0/−1 levels 0.13 eV too high (12%). On SiC those of a C adatom over a second-layer C, which may not be the measured centre, were 2.01 eV too high (62%). On the hollow site, which was tried afterwards, its +1/0 level was 0.43 eV too low (13%), and its 0/−1 level 0.92 eV too high (28%). Against 46 measured levels of main-group defects in bulk crystals, placed in the middle of such stacks' channels, HSE06 gave a value for 43, and was 0.13 eV off on average (7% of the gap). That missed our marks, but beat predicting no change between like cases. Against 24 measured levels of transition metals placed likewise, HSE06 was 0.18 eV off on average (13% of the gap). That passed our check. Against 9 measured levels in insulators, which are less surely assigned, HSE06 gave a value for 7, and was 0.54 eV off on average (8% of the insulator's calculated gap), mostly too low. That missed our marks, but beat predicting no change between like cases. Against 36 measured valence offsets at insulators, HSE06 was 0.73 eV off on average (36% of their size), mostly too low. That missed our marks, but beat predicting no change between like cases. HSE06's isotropic hyperfine couplings were a median of 22% from 9 measured ones. That missed our marks, but beat predicting no change between like cases."], "members": [{"member": "3.8 Å into the amorphous Si₃N₄ from interface 2, GaN(1-100) under Si₃N₄ (started beside N247)", "HSE06": -3.32, "HISS": -3.77, "r²SCAN": -2.67}, {"member": "2.8 Å into the amorphous Si₃N₄ from interface 2, GaN(1-100) under Si₃N₄ (started beside N270)", "note": "In charge 0 and −1 the atoms ended in different forms in HSE06 and r²SCAN, so part of their difference is one of structure. In HSE06's charge 0 the H is no atom or hydride, but still a proton on an anion, and each electron beyond charge +1 lies on the stack's own atoms beside it. In a cell of twice the area, charge +1 relaxed to other bonds, which is part of its change there.", "HSE06": -3.3, "HISS": -3.71, "r²SCAN": -2.65}, {"member": "2.8 Å into the amorphous Si₃N₄ from interface 2, GaN(1-100) under Si₃N₄ (started beside N254)", "note": "In HSE06's charge 0 the H is no atom or hydride, but still a proton on an anion, and each electron beyond charge +1 lies on the stack's own atoms beside it.", "HSE06": -3.3, "HISS": -3.71, "r²SCAN": -2.65}, {"member": "1.2 Å into the amorphous Si₃N₄ from interface 2, GaN(1-100) under Si₃N₄ (started beside N7)", "note": "In HSE06's charge 0 one of the stack's own H atoms has left its bond (Ga3–H163), which makes another defect. Its energy and levels include that reaction. In HSE06's charge 0 the H is no atom or hydride, but still a proton on an anion, and each electron beyond charge +1 lies on the stack's own atoms beside it.", "HSE06": -2.7, "HISS": -3.14, "r²SCAN": -2.08}, {"member": "0.8 Å into the amorphous Si₃N₄ from interface 2, GaN(1-100) under Si₃N₄ (started beside N263)", "HSE06": -2.7, "HISS": -3.11, "r²SCAN": -2.05}, {"member": "2.2 Å into the GaN from interface 2, GaN(1-100) under Si₃N₄ (started beside N36)", "note": "In HSE06's charge +1 and 0 the defect's rebonding has left Si200 short of a bond, about 4 Å away and 1.4 Å into the amorphous Si₃N₄ from interface 2, GaN(1-100) under Si₃N₄. A carrier on such an atom counts as staying at the defect, but the place given and the model of the images don't follow it there. In HSE06's charge 0 one of the stack's own H atoms has left its bond (Ga3–H163), which makes another defect. Its energy and levels include that reaction. In HSE06's charge 0 the H is no atom or hydride, but still a proton on an anion, and each electron beyond charge +1 lies on the stack's own atoms beside it.", "HSE06": -1.24, "HISS": -1.75, "r²SCAN": -0.64}, {"member": "6.4 Å into the GaN from interface 2, GaN(1-100) under Si₃N₄ (started beside N68)", "note": "In HSE06's charge 0 the H is no atom or hydride, but still a proton on an anion, and each electron beyond charge +1 lies on the stack's own atoms beside it.", "HSE06": -0.61, "HISS": -1.04, "r²SCAN": -0.01}], "agreement": {"margin": 0.05, "all methods": {"on_each_member's_sign": {"agree": 6, "disagree": 0, "too_close_to_tell": 1}, "on_each_pair's_order": {"agree": 17, "disagree": 0, "too_close_to_tell": 4}}, "HISS against HSE06": {"on_each_member's_sign": {"agree": 7, "disagree": 0}, "on_each_pair's_order": {"agree": 17, "disagree": 0, "too_close_to_tell": 4}, "mean_difference": -0.437, "mean_absolute_difference_as_percent_of_the_mean_size": 17.8, "mean_absolute_difference_in_changes_between_members_as_percent_of_their_mean_size": 3.2}, "r²SCAN against HSE06": {"on_each_member's_sign": {"agree": 6, "disagree": 0, "too_close_to_tell": 1}, "on_each_pair's_order": {"agree": 17, "disagree": 0, "too_close_to_tell": 4}, "mean_difference": 0.631, "mean_absolute_difference_as_percent_of_the_mean_size": 25.7, "mean_absolute_difference_in_changes_between_members_as_percent_of_their_mean_size": 2.2}}}]}